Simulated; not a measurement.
{"formula": "TlSrPO4", "space_group": "P2_1/m", "property": "effective masses", "method": {"name": "r²SCAN+rVV10 without spin–orbit coupling or phonons, as the bare bands' conductivity masses, averaged over each edge's carriers at 300 K", "program": "The DFT code and BoltzTraP2 26.3.1"}, "notes": ["The layers lie in the ab plane.", "A carrier's mass is the harmonic mean over directions.", "The distance to the next band is the least at one k-point, among the states within 0.1 eV of the edge.", "Spin–orbit coupling on its heavy atoms can change the masses markedly.", "Coordinates of k are in the reciprocal axes of the conventional cell.", "The remaining notes are on the crystal's structure and ground state.", "The gap in r²SCAN+rVV10 is typically 20 to 30% too narrow, by our tests.", "With spin–orbit coupling a gap in r²SCAN+rVV10 is usually too narrow, so it needn't be nearer the real one than the gap without."], "caution": "Some of these results are doubtful; see the notes after them.", "values": {"electron_mass_mₑ": 0.98, "electron_masses_by_direction_mₑ": {"along b": 0.75, "at 4° from a": 0.89, "at 4° from the normal to the ab plane": 1.7}, "electron_mass_within_layers_mₑ": 0.82, "electron_density_of_states_mass_mₑ": 1.7, "effective_density_of_conduction_states_at_300_K_per_cm3": 5.5e+19, "conduction_bottom_at": "zone-boundary point k = (0.5, 0.5, 0)", "distance_to_the_next_conduction_band_eV": 0.0, "hole_mass_mₑ": 7.7, "hole_masses_by_direction_mₑ": {"along b": 4.3, "at 18° from [101]": 9.7, "at 7° from [10−1]": 18}, "hole_mass_within_layers_mₑ": 6.4, "hole_density_of_states_mass_mₑ": 15, "effective_density_of_valence_states_at_300_K_per_cm3": 1.5e+21, "valence_top_at": "near k = (0.33, 0.4, 0.33)", "distance_to_the_next_valence_band_eV": 0.0}, "structure": {"cell": {"a": 6.137, "b": 5.413, "c": 7.454, "beta": 105.77}, "sites": [["Tl", "2e", 0.25, 0.25, 0.0832], ["Sr", "2e", 0.2484, 0.25, 0.5865], ["P", "2e", 0.7708, 0.25, 0.6625], ["O", "2e", 0.6312, 0.25, 0.8055], ["O", "2e", 0.6118, 0.25, 0.4617], ["O", "4f", 0.0733, 0.5199, 0.3106]], "relaxed_in": "r²SCAN+rVV10", "starting_structure": "a calculated one from the Alexandria database"}, "ground_state": {"method": "r²SCAN+rVV10", "program": "dft", "energy_above_hull_meV_per_atom": 84, "magnetic_order": "none"}, "notes_on_the_results": {"notes": ["Two bands meet at the conduction bottom, to within 5 meV.", "HSE06 puts the valence top at zone-boundary point k = (0, 0.5, 0.5), so the holes' masses may differ from these."], "on_the_method": {"known_error": "We have no test on bands as narrow as its holes', whose masses depend strongly on the functional, and whose real carriers often hop as small polarons."}}, "run_times": {"this_property": ["r²SCAN+rVV10 single point with band energies, 6 runs (14 atoms, 36 k-points): from 11 s (bands at 63 k-points) to 24 s (bands at 320 k-points) on 16 vCPUs (Intel Xeon), summing to 1.7 min.", "r²SCAN+rVV10 single point with band energies (14 atoms, 36 k-points, bands at 2 k-points): 10 s on 4 vCPUs (Intel Xeon).", "BoltzTraP2, band interpolation and Boltzmann transport (14 atoms, 9 bands, 723 irreducible k-points): 28 s on 4 vCPUs (AMD EPYC).", "Together these used 29 vCPU-minutes."]}}